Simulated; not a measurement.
{"step": "HCHO* → CH2* + O*", "covered_by": "acac*, 4 in the cell, or 2.3 a nm²", "abbreviations": {"acac": "acetylacetonate, C5H7O2"}, "face": "Mo(110)", "about": "Part of a network of reactions for the thermal atomic layer deposition of Mo on itself. The slab was cut from the crystal at rev-vdW-DF2's lattice (a = 3.149 Å), and is 6.7 Å thick, with its lowest 50% of atoms held. In rev-vdW-DF2's tests of this slab with Cl, CO and an adatom, a finer k-mesh than the energies' moved an energy of adsorption by up to 0.03 eV (1.5%), a wider cell (where the site was the same) by 0.02 eV (0.8%), and more held layers by 0.02 eV (0.9%), where the percentages are of those energies' mean size. ", "method": "Plane-wave PAW DFT in our DFT code. rev-vdW-DF2 made the structures and vibrations, from starts that learned potentials proposed, and r²SCAN+rVV10, optB88-vdW and RPBE are single points on those structures. optB88-vdW is close kin to rev-vdW-DF2, so their agreement shows little. RPBE has no dispersion, so it binds large fragments too weakly, to the slab and to each other. A star marks what is adsorbed. Energies are electronic, with no zero-point energy unless they say so. PET-MAD ran with D3 dispersion. The slab is Mo100, with its lowest 50 atoms held, in a cell of 1.75 nm² by 25 Å, with a dipole correction. Its k-mesh is 2×2 shifted for structures and 3×3 for energies, which are extrapolated from a Gaussian smearing of 0.2 eV. Each energy had a search for lower electronic states. rev-vdW-DF2's also tested for a magnet, and the other methods have spin only where it found one. In a bond or a structure the slab's atoms are marked (s) and the layer's (l), and z is from the slab's highest atom under the layer alone. Atoms count as bonded within 1.22 times the sum of their covalent radii plus 0.1 Å, and hollows of different stacking aren't told apart. Wavenumbers are with the slab held still, so by the reduced mass the stretch of a bond to one of its atoms is too low, by up to about half where that atom is much the lighter. The layer is held still too, so the stretch of a heavy atom's bond to one of its light atoms can be several times too low. The layer's copies are spectators, and whatever the equation names is added to them. Every structure has that same count, which stay whole on the slab but are arranged anew, and its energy is taken against the layer alone, as its own search arranged it, which needn't be the lowest way. What is added can squeeze the spectators into the rest of a small cell, which can cost more than on a wide face at this coverage. Only a metal atom that is added, bare or in a complex, may bond to spectators, and not if one of its ligands is their like. Any other bond to one counts as another species, and so as another step. Whether such a layer would form, or last at a process's temperature, isn't tested here. Each reactant and product is at its lowest found, in a cell of its own with the whole layer.", "the_layer_alone_in_rev-vdW-DF2": {"copies_by_their_bonds": {"C to 1 Mo (×2); C to 2 Mo; O to 2 Mo (×2)": 3, "C to 2 Mo (×3); O to 2 Mo; O to 3 Mo": 1}}, "search": "The learned potential PET-MAD began 18 scans and 40 guesses with the bonds half made, tried tops in 64 further arrangements of the spectators, and refined the lowest. DFT tried 3 of its lowest paths, and a lower one may exist. Moves between sites, of the spectators too, are taken to be faster than the step.", "known_errors": ["Against 15 barriers of small molecules on Ru, Rh, Ir and NiAl, derived from measurements (three are those of functionals that match molecular beams, one of them RPBE), the mean absolute error was 0.41 eV (46% of the mean size) in rev-vdW-DF2, 0.50 (55%) in r²SCAN+rVV10, 0.35 (39%) in optB88-vdW and 0.16 (18%) in RPBE. On average rev-vdW-DF2 put the 7 from the gas 0.56 eV (77%) too low, the 5 splittings on the surface 0.29 eV (31%) too low and the 3 recombinations 0.28 eV (22%) too high. In rev-vdW-DF2, 29 differences between them of over 0.2 eV (0.87 on average) were 58% off, and 86% had the right sign. So rev-vdW-DF2 missed our pass mark (0.2 eV and 25%, with differences under 50% off and 85% right in sign). RPBE met it. Trends between faces are barely tested. No measured case had a halogen, a precursor or a large ligand, or was on Mo or a silicide.", "That check is of clean faces. Among spectators only two values were checked, water's binding among O on Ru and CO's barrier to burning among O on Rh (with 0.44 of a layer, against the measured 0.5), and the mean absolute error was 0.18 eV (20% of the mean size) in rev-vdW-DF2, 0.33 (37%) in r²SCAN+rVV10, 0.18 (21%) in optB88-vdW and 0.27 (30%) in RPBE. These are too few for a pass.", "A lower arrangement may exist. A fragment that is no step's reactant has seldom had such a start.", "Of 161 random states and tops on covered faces, a search twice as long from another seed found one lower by over 0.1 eV for 29 (18%), by 1.12 eV at most, and only a higher one for 25. It found one for 1 of the 2 that had none.", "In 14 random cases with no spin in the narrower cells, VASP's r²SCAN+rVV10 gave the saddles' heights over their two ends within 0.008 eV of this program's on average (1.0% of their mean size), and 0.04 eV at worst."], "outcome": "The top is a saddle that was converged on DFT's forces, with a negative curvature along its mode. DFT relaxations from its two sides gave the structures before and after it. Those could stop at 0.05 eV/Å, so either may be a shelf and no true minimum.", "top_above_the_reactants_eV": {"covered": {"rev-vdW-DF2": 0.52}, "clean": {"rev-vdW-DF2": 0.41, "r²SCAN+rVV10": 0.47, "optB88-vdW": 0.39, "RPBE": 0.42}}, "top_above_the_free_molecule_eV": {"covered": {"rev-vdW-DF2": -1.5, "r²SCAN+rVV10": -1.93, "optB88-vdW": -1.29, "RPBE": -0.22, "range": "1.71 eV, 138% of their mean size (0.64 eV without RPBE)", "signs": "agree"}, "clean": {"rev-vdW-DF2": -1.98, "r²SCAN+rVV10": -2.21, "optB88-vdW": -1.94, "RPBE": -1.14}}, "top_above_the_products_eV": {"covered": {"rev-vdW-DF2": 2.18, "r²SCAN+rVV10": 2.33, "optB88-vdW": 2.18, "RPBE": 2.36, "range": "0.18 eV, 8% of their mean size (0.15 eV without RPBE)"}, "clean": {"rev-vdW-DF2": 1.94, "r²SCAN+rVV10": 2.12, "optB88-vdW": 1.93, "RPBE": 1.92}}, "reaction_energy_eV": {"covered": {"rev-vdW-DF2": -1.66, "r²SCAN+rVV10": -1.79, "signs": "agree"}, "clean": {"rev-vdW-DF2": -1.52, "r²SCAN+rVV10": -1.65, "optB88-vdW": -1.54, "RPBE": -1.5}}, "rise_of_the_top_from_the_clean_face_eV": {"rev-vdW-DF2": 0.48, "r²SCAN+rVV10": 0.29, "optB88-vdW": 0.65, "RPBE": 0.93, "range": "0.64 eV, 109% of their mean size (0.36 eV without RPBE)", "signs": "agree"}, "rates": {"about": "By transition-state theory, at kT/h over the highest in free energy of the top and the two sides, with no tunnelling, diffusion or count of equivalent paths. Where two fragments meet, a constant is per site, and is to be multiplied by both coverages. The adsorbate's atoms vibrate harmonically on a rigid slab, with imaginary modes and those under 50 cm⁻¹ raised to that, which understates the entropy of what is loosely bound. They leave out the layer's own vibrations and the entropy of its arrangements.", "°C": [200, 300, 400], "forward": {"rev-vdW-DF2_zero_point_change_to_the_top_eV": -0.07, "rev-vdW-DF2_prefactor_over_the_top_at_300_°C_per_s": "8.3e+12", "log10_rate_constant_per_s": {"rev-vdW-DF2": [8.0, 8.9, 9.6], "r²SCAN+rVV10": [7.8, 8.7, 9.4], "optB88-vdW": [8.2, 9.1, 9.7], "RPBE": [7.7, 8.7, 9.4], "range": [0.5, 0.4, 0.3], "range_without_RPBE": [0.4, 0.4, 0.3]}}, "backward": {"rev-vdW-DF2_zero_point_change_to_the_top_eV": 0.03, "rev-vdW-DF2_prefactor_over_the_top_at_300_°C_per_s": "5.7e+12", "log10_rate_constant_per_s": {"rev-vdW-DF2": [-10.8, -6.7, -3.8], "r²SCAN+rVV10": [-12.4, -8.0, -4.9], "optB88-vdW": [-10.8, -6.7, -3.8], "RPBE": [-12.8, -8.3, -5.2], "range": [2.0, 1.6, 1.4], "range_without_RPBE": [1.6, 1.3, 1.1]}}, "from_the_gas": {"about": "Of an ideal gas that is trapped at every collision, and then either leaves or takes this step, on 15 sites a nm². It assumes a free way to where the path begins, which may be a ready hole in the layer, so the real chance may be orders of magnitude lower.", "collisions_per_site_and_s_at_10_Pa": [15000.0, 13000.0, 12000.0], "log10_chance_per_collision_if_the_way_in_is_free": {"rev-vdW-DF2": [0.0, 0.0, 0.0], "r²SCAN+rVV10": [0.0, 0.0, 0.0], "optB88-vdW": [0.0, 0.0, 0.0], "RPBE": [-1.9, -2.3, -2.5], "range": [1.9, 2.3, 2.5], "range_without_RPBE": [0.0, 0.0, 0.0]}}}, "in_rev-vdW-DF2": {"apart": {"HCHO*": "C to 3 Mo; H to 1 Mo; O to 2 Mo", "CH2*": "C to 4 Mo; H to 1 Mo", "O*": "O to 3 Mo"}, "along_the_path": {"before": {"eV_against_the_top_on_the_structures_mesh": -0.49, "parting_C1–O4_Å": 1.43, "bonded": "C to 3 Mo; H to 1 Mo; O to 2 Mo"}, "top": {"eV_against_the_top_on_the_structures_mesh": 0.0, "parting_C1–O4_Å": 1.92, "bonded": "C to 3 Mo; H to 1 Mo; O to 2 Mo"}, "after": {"eV_against_the_top_on_the_structures_mesh": -1.54, "parting_C1–O4_Å": 2.72, "bonded": "C to 3 Mo; H to 1 Mo; O to 3 Mo"}}, "at_the_top": {"bonds_to_the_slab_Å": {"C1–Mo(s)": [2.19, 2.27, 2.53], "H3–Mo(s)": [2.03], "O4–Mo(s)": [2.01, 2.09]}, "own_bonds_Å": {"C1–H2": 1.1, "C1–H3": 1.15}, "bader_charge_e": -1.3, "bader_charges_e": {"C1": -0.42, "H2": 0.07, "H3": -0.0, "O4": -0.95}, "work_function_eV": {"the_layer_alone": 3.74, "with_it": 3.57}, "wavenumbers_cm-1": "483i 180 281 307 460 505 620 748 908 1430 2427 3007", "to_the_nearest_spectators_Å": ["O4–H(l) 2.50", "H2–H(l) 2.89", "C1–O(l) 3.09"], "structure_Å": "C1 0.00 0.00 1.56; H2 0.06 -0.49 2.55; H3 0.00 1.12 1.84; O4 -1.91 0.09 1.45; Mo(s) -1.53 -1.15 -0.08; Mo(s) 1.03 -1.10 -0.03; Mo(s) 0.27 1.47 -0.14; Mo(s) -2.50 1.39 -0.08; H(l) -3.69 0.45 3.17; H(l) -0.25 -3.35 2.87; O(l) 2.15 -2.22 1.39"}}, "notes": ["Some of the clean face's values are from a cell of another width."], "doubts": ["The barrier to getting through the layer from the gas has no estimate here, and may be what limits this step."], "run_times": ["a search for a fragment's layers with the learned potential PET-MAD (212 atoms): 4,289 s on 16 vCPUs (AMD EPYC).", "anneals by molecular dynamics, and relaxations with a learned potential, and not DFT (156 atoms): 136 s on one shared H100.", "relaxations with a learned potential, and not DFT (156 atoms): 3 s on one shared H100.", "rev-vdW-DF2 relaxation of a slab in our DFT code, 4 runs (156 atoms): 498 to 811 s each on 16 vCPUs (AMD EPYC).", "a run of our DFT code that needed more memory, 3 runs (156 to 160 atoms): 279 to 345 s each on 16 vCPUs (AMD EPYC).", "rev-vdW-DF2 single point on a slab in our DFT code, with a search for lower electronic states, 3 runs (156 to 160 atoms): 425 to 485 s each on 32 vCPUs (AMD EPYC).", "a search for a fragment's poses with the learned potential PET-MAD (104 atoms): 108 s on 16 vCPUs (AMD EPYC).", "a search for a step's saddles with the learned potential PET-MAD, 2 runs (104 to 160 atoms): 2,443 to 2,631 s each on 16 vCPUs (AMD EPYC, Intel Xeon).", "a search for a fragment's poses among spectators with the learned potential PET-MAD (160 atoms): 1,090 s on 16 vCPUs (AMD EPYC).", "rev-vdW-DF2 search for a saddle and its ends in our DFT code, with the learned potential PET-MAD choosing the steps (160 atoms): 2,332 s on 16 vCPUs (AMD EPYC).", "r²SCAN+rVV10 single point on a slab in our DFT code, with a search for lower electronic states, 2 runs (156 to 160 atoms): 382 to 420 s each on 16 vCPUs (AMD EPYC).", "optB88-vdW single point on a slab in our DFT code, with a search for lower electronic states, 2 runs (156 to 160 atoms): 179 to 456 s each on 16 vCPUs (AMD EPYC, Intel Xeon).", "RPBE single point on a slab in our DFT code, with a search for lower electronic states, 2 runs (156 to 160 atoms): 149 to 185 s each on 16 vCPUs (AMD EPYC, Intel Xeon).", "rev-vdW-DF2 single point on a slab in our DFT code, with a search for lower electronic states (156 atoms): 78 s on 16 vCPUs (AMD EPYC).", "rev-vdW-DF2 force constants of an adsorbate by finite differences in our DFT code (160 atoms): 1,334 s on 16 vCPUs (Intel Xeon)."]}